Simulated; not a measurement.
{"formula": "BaCoAl4Si2", "space_group": "P4/mmm", "property": "orbital make-up of the electronic states", "method": {"name": "r²SCAN, with Löwdin's projections of the states", "program": "our DFT code", "known_error": "In our tests on 61 crystals, our DFT code and VASP agreed within 0.05 eV on a centre and 1 point on a share nine times in ten, but another choice of orbitals often changes a share by 10 to 60% of itself, and typically moves a centre by 0.1 eV, or by 0.3 for an early metal's d and 0.7 for a metal's p."}, "notes": ["Our DFT code projects the states on free atoms' orbitals, made orthogonal by Löwdin's method, and our own script averages over energy, so counts and shares are approximate.", "A shell's centre is the mean energy of the middle 80% of its filled states, over all its element's atoms, and its marks are the means around their 10% and 90% points. Its count includes its share of the bonds, so a formally empty shell has one too.", "Energies are from the Fermi level, and states are counted down to −12 eV, or −17 for Ba 5p, Al 3p and Si 3p. A shell may have gaps between its marks, so its centre is a mean and needn't be a level. Weight in a distant band can pull a mark far out, and the centre too.", "Densities of states are of both spins, and are converged to about 5%, except beside narrow peaks and in dips. Those at the Fermi level are averaged over about 0.1 eV, so beside a steep edge they take in its tail.", "The rest of the states lies in shells that aren't named, such as most elements' outer s, or in no orbital, as between the atoms. Most metals' empty p shells aren't projected on, so their neighbours' counts and shares take in part of that weight.", "The empty d shell of Ba is projected on for the shares, and not for the counts.", "The d shell of Ba is wide enough to take in part of the neighbours' states, so its weight at the Fermi level can be too high.", "These states are calculated without spin–orbit coupling, which would split Ba 5p.", "The remaining notes are on the crystal's structure and ground state.", "r²SCAN puts the magnetic metals Cr, Fe and Co too low in energy beside many of their compounds, so one that has been made can seem unstable, most of all where that element is among its competing phases."], "values": {"filled_shells": {"Ba 5p": {"electrons_per_atom": 5.9, "centre_eV": -13.21, "lower_mark_eV": -13.7, "upper_mark_eV": -10.1}, "Co 3d": {"electrons_per_atom": 8.1, "centre_eV": -1.46, "lower_mark_eV": -2.8, "upper_mark_eV": -0.7}, "Al 3p": {"electrons_per_atom": 2.1, "centre_eV": -3.72, "lower_mark_eV": -8.7, "upper_mark_eV": -0.9}, "Si 3p": {"electrons_per_atom": 3.2, "centre_eV": -3.23, "lower_mark_eV": -7.7, "upper_mark_eV": -0.9}}, "states_at_the_fermi_level_per_eV_per_atom": 0.29, "mean_states_per_eV_per_atom_in_ranges_from_the_fermi_level": {"−1.5 to 0 eV": 0.74, "−0.3 to 0 eV": 0.31, "0 to 0.3 eV": 0.24, "0 to 1.5 eV": 0.3}, "shares_at_the_fermi_level_percent": {"Al 3p": 45, "Si 3p": 19, "Co 3d": 15, "Ba 5d": 8, "the rest": 13}, "states_at_the_fermi_level_per_eV_per_atom_of_its_element": {"Ba 5d": 0.18, "Co 3d": 0.34, "Al 3p": 0.26, "Si 3p": 0.22}}, "structure": {"cell": {"a": 4.208, "c": 8.272}, "sites": [["Ba", "1a", 0, 0, 0], ["Co", "1b", 0, 0, 0.5], ["Al", "4i", 0, 0.5, 0.3426], ["Si", "2h", 0.5, 0.5, 0.151]], "relaxed_in": "r²SCAN", "starting_structure": "a calculated one, made by putting other elements into a structure from the Materials Project or the Crystallography Open Database and relaxing it with the learned potential PET-OMat"}, "ground_state": {"method": "r²SCAN", "program": "our DFT code", "energy_above_hull_meV_per_atom": 63, "magnetic_order": "none"}, "notes_on_the_results": {"notes": ["Within 1.5 eV of the Fermi level the density of states, per eV and atom and averaged over about 0.1 eV, is highest (1.58) at −1.25 eV. It stays above half of that from −1.63 to −0.88 eV, which reaches beyond those 1.5 eV. Within 1.5 eV of the Fermi level it is lowest (0.17) at +0.35 eV."]}, "run_times": {"this_property": ["Our DFT code, r²SCAN single point with density of states, 2 runs (8 atoms, 405 k-points, 2,048-point k-mesh for the density of states): 6 to 13 s each on 16 vCPUs.", "Of these, the runs added for the analysis of the shells (methods run: r²SCAN) used 96 vCPU-seconds.", "Of these, the runs added for the analysis of the Fermi level (methods run: r²SCAN) used 3.5 vCPU-minutes.", "A calculation may also rest on runs that weren't added for it."]}}